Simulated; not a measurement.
{"formula": "CrRh4AuGa2", "space_group": "P4/mmm", "property": "electric field gradients and quadrupole couplings", "method": {"name": "r²SCAN", "program": "dft", "known_error": "These runs use the DFT code's usual PAW data, as the ground state did."}, "notes": ["The gradients are for atoms at rest. Vzz is the tensor's principal value of largest size. A coupling is the size of eQVzz/h, for the isotope's tabulated quadrupole moment Q (Stone, IAEA, INDC(NDS)-0833, 2021). A site's number counts its element's sites in the structure's order.", "Spin–orbit coupling is left out, which can move the gradients at and beside Au. In our tests it moved some heavy elements' by next to nothing, and Bi's in Bi₂Se₃ by over half.", "The gradients are those of the magnetic state, whose order, uneven filling of the orbitals or slight distortion can give a site a gradient or an asymmetry that the structure's symmetry forbids. Where it makes a site's atoms differ, the largest is given. An NQR line leaves out the hyperfine field of that order, which would split it.", "The remaining notes are on the crystal's structure and ground state.", "r²SCAN puts the magnetic metals Cr, Fe and Co too low in energy beside many of their compounds, so one that has been made can seem unstable, most of all where that element is among its competing phases.", "r²SCAN can give a metal moments that are too large, or that the real one lacks, and can choose the wrong order."], "caution": "Some of these results are doubtful; see the notes after them.", "values": {"sites": {"Cr": {"Vzz_1e21_V_per_m2": -1.26, "asymmetry": 0.0, "isotope": "53Cr", "quadrupole_coupling_size_MHz": 4.56, "highest_NQR_line_MHz": 2.28}, "Rh": {"Vzz_1e21_V_per_m2": -5.35, "asymmetry": 0.17}, "Au": {"Vzz_1e21_V_per_m2": -6.91, "asymmetry": 0.0, "Vzz_axis": "along c", "isotope": "197Au", "quadrupole_coupling_size_MHz": 91.4, "highest_NQR_line_MHz": 45.7}, "Ga1": {"Vzz_1e21_V_per_m2": -1.61, "asymmetry": 0.0, "isotope": "69Ga", "quadrupole_coupling_size_MHz": 6.68, "highest_NQR_line_MHz": 3.34}, "Ga2": {"Vzz_1e21_V_per_m2": -0.64, "asymmetry": 0.0, "isotope": "69Ga", "quadrupole_coupling_size_MHz": 2.64, "highest_NQR_line_MHz": 1.32}}}, "structure": {"cell": {"a": 4.027, "c": 6.957}, "sites": [["Cr", "1a", 0, 0, 0], ["Rh", "4i", 0, 0.5, 0.2314], ["Au", "1d", 0.5, 0.5, 0.5], ["Ga", "1b", 0, 0, 0.5], ["Ga", "1c", 0.5, 0.5, 0]], "relaxed_in": "r²SCAN", "starting_structure": "a calculated one from the Open Quantum Materials Database"}, "ground_state": {"method": "r²SCAN", "program": "dft", "energy_above_hull_meV_per_atom": 57, "magnetic_order": "antiferromagnetic"}, "notes_on_the_results": {"notes": ["By Löwdin's projections in the DFT code, Au's d orbitals hold 9.57 electrons, and dxy + dx²−y² − (dxz + dyz)/2 − dz² is +0.02, with z along the axis of Vzz. These counts move charge from anions to cations, so they compare only between sites with like neighbours, and to about 0.03 electron. A positive imbalance makes Vzz more positive, but uneven p orbitals, which aren't counted, often outweigh it.", "The gradient at Au is less sure than the known error says. Those of linear gold(I) were 11 to 38% too small, and those of square-planar gold(III) up to 1.9 mm/s off, most of all where the measured one is near zero.", "At Cr, Rh, Ga1 and Ga2, a coarser mesh of k-points may change the gradient by up to a quarter, or by 0.04 × 10²¹ V/m² where it is small."]}, "run_times": {"this_property": ["r²SCAN single point with electric field gradients (16 atoms, 864 k-points, spin-polarised): 2.3 min on 16 vCPUs (Intel Xeon).", "r²SCAN single point with electric field gradients on a coarser k-mesh as a check (16 atoms, 392 k-points, spin-polarised): 98 s on 4 vCPUs (Intel Xeon).", "r²SCAN single point (16 atoms, 392 k-points, spin-polarised): 38 s on 16 vCPUs (AMD EPYC).", "Together these used 54 vCPU-minutes."]}}